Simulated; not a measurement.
{"series": "Ta(CH3O)2*, on the clean faces of conductors", "what_changes": "the face", "about": "These values are gathered from the members' own records, and the series may have further members that aren't given here. A pair of members is compared in the methods that have both. The methods disagree on it if two put it in opposite orders, each by more than any stated margin, and it's otherwise too close to tell if one is within that margin. Signs are counted likewise. A percentage is null where the mean size is within the margin. Agreement between methods doesn't show that they're right.", "quantities": [{"quantity": "the energy of Ta(solid) + 2 CH4(g) + 2 H2O(g) → Ta(CH3O)2* + 3 H2(g), in eV", "methods_and_checks": ["Plane-wave PAW DFT. rev-vdW-DF2 made the structures and vibrations, from starts that learned potentials proposed, and r²SCAN+rVV10, optB88-vdW and RPBE are single points on those structures. optB88-vdW is close kin to rev-vdW-DF2, so their agreement shows little, and RPBE has no dispersion, so it binds large fragments too weakly. A star marks what is adsorbed. Each fragment is alone in its cell on a clean face, where a film that grows is crowded and rough. Energies are electronic, with no zero-point energy unless they say so. Against 9 binding energies of H, O and small molecules on Ru, Rh and Ir, derived from measurements, the mean absolute error was 0.33 eV (29% of the mean size) in rev-vdW-DF2, 0.49 (43%) in r²SCAN+rVV10, 0.33 (29%) in optB88-vdW and 0.29 (25%) in RPBE. In rev-vdW-DF2, all of them were too strong. RPBE's error is mostly that of NH₃ and two alkanes, which it binds too weakly or not at all. In rev-vdW-DF2, 7 differences between them of over 0.2 eV (0.61 on average) were 25% off, and 100% had the right sign. So rev-vdW-DF2 missed our pass mark (0.2 eV and 25%, with differences under 50% off and 85% right in sign). Trends between faces are barely tested. No measured case had a halogen, a precursor or a large ligand, or was on Mo or a compound. In all 26 whole reactions that were checked against tabulated enthalpies (of metal halides, carbonyls and RuO₄), all four methods put the way from the gaseous precursor to the film too far uphill, by a mean 1.6 to 1.9 eV a molecule (47% to 57% of the mean size). Their spread doesn't show this error, and how it's shared among the steps is unknown."], "members": [{"member": "Al₃Ta(110)", "rev-vdW-DF2": 0.48, "r²SCAN+rVV10": 0.6, "optB88-vdW": 0.23, "RPBE": 1.53}, {"member": "TaSi₂(10-12)", "rev-vdW-DF2": -0.39, "r²SCAN+rVV10": -0.43, "optB88-vdW": -0.56, "RPBE": 0.6}, {"member": "ε-TaN(10-11)", "rev-vdW-DF2": -1.17, "r²SCAN+rVV10": -1.18, "optB88-vdW": -1.43, "RPBE": 0.12}], "agreement": {"margin": 0.05, "all methods but RPBE": {"on_each_member's_sign": {"agree": 3, "disagree": 0}, "on_each_pair's_order": {"agree": 3, "disagree": 0}}, "all methods": {"on_each_member's_sign": {"agree": 1, "disagree": 2}, "on_each_pair's_order": {"agree": 3, "disagree": 0}}, "r²SCAN+rVV10 against rev-vdW-DF2": {"on_each_member's_sign": {"agree": 3, "disagree": 0}, "on_each_pair's_order": {"agree": 3, "disagree": 0}, "mean_difference": 0.0233, "mean_absolute_difference_as_percent_of_the_mean_size": 8.3, "mean_absolute_difference_in_changes_between_members_as_percent_of_their_mean_size": 9.7}, "optB88-vdW against rev-vdW-DF2": {"on_each_member's_sign": {"agree": 3, "disagree": 0}, "on_each_pair's_order": {"agree": 3, "disagree": 0}, "mean_difference": -0.227, "mean_absolute_difference_as_percent_of_the_mean_size": 33.3, "mean_absolute_difference_in_changes_between_members_as_percent_of_their_mean_size": 5.5}, "RPBE against rev-vdW-DF2": {"on_each_member's_sign": {"agree": 1, "disagree": 2}, "on_each_pair's_order": {"agree": 3, "disagree": 0}, "mean_difference": 1.11, "mean_absolute_difference_as_percent_of_the_mean_size": 163.2, "mean_absolute_difference_in_changes_between_members_as_percent_of_their_mean_size": 18.2}}}]}